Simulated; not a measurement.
{"formula": "W2NCl9", "space_group": "P2_1/c", "property": "electric field gradients and quadrupole couplings", "method": {"name": "r²SCAN+rVV10", "program": "dft", "known_error": "In our tests on 74 crystals, 83 quadrupole couplings of various elements lay typically 10% from the measured ones, and within 25% four times in five, though small ones can be far off."}, "notes": ["The gradients are for atoms at rest. Vzz is the tensor's principal value of largest size. A coupling is the size of eQVzz/h, for the isotope's tabulated quadrupole moment Q (Stone, IAEA, INDC(NDS)-0833, 2021). A site's number counts its element's sites in the structure's order.", "Spin–orbit coupling is left out, which can move the gradients at and beside W. In our tests it moved some heavy elements' by next to nothing, and Bi's in Bi₂Se₃ by over half.", "We haven't compared a gradient at W1 and W2 with measurement, so the known error doesn't cover it."], "caution": "Some of these results are doubtful; see the notes after them.", "values": {"sites": {"W1": {"Vzz_1e21_V_per_m2": 9.99, "asymmetry": 0.47}, "W2": {"Vzz_1e21_V_per_m2": -18.6, "asymmetry": 0.08}, "N": {"Vzz_1e21_V_per_m2": -3.45, "asymmetry": 0.23, "isotope": "14N", "quadrupole_coupling_size_MHz": 1.7, "highest_NQR_line_MHz": 1.38}, "Cl1": {"Vzz_1e21_V_per_m2": 11.0, "asymmetry": 0.25, "Vzz_axis": "towards a neighbouring W", "isotope": "35Cl", "quadrupole_coupling_size_MHz": 21.7, "highest_NQR_line_MHz": 11.0}, "Cl2": {"Vzz_1e21_V_per_m2": 9.48, "asymmetry": 0.12, "Vzz_axis": "towards a neighbouring W", "isotope": "35Cl", "quadrupole_coupling_size_MHz": 18.7, "highest_NQR_line_MHz": 9.39}, "Cl3": {"Vzz_1e21_V_per_m2": 9.57, "asymmetry": 0.35, "Vzz_axis": "towards a neighbouring W", "isotope": "35Cl", "quadrupole_coupling_size_MHz": 18.9, "highest_NQR_line_MHz": 9.64}, "Cl4": {"Vzz_1e21_V_per_m2": 11.6, "asymmetry": 0.93, "Vzz_axis": "towards a neighbouring W", "isotope": "35Cl", "quadrupole_coupling_size_MHz": 23.0, "highest_NQR_line_MHz": 13.0}, "Cl5": {"Vzz_1e21_V_per_m2": 6.65, "asymmetry": 0.21, "Vzz_axis": "along b (towards a neighbouring W)", "isotope": "35Cl", "quadrupole_coupling_size_MHz": 13.1, "highest_NQR_line_MHz": 6.62}, "Cl6": {"Vzz_1e21_V_per_m2": 10.9, "asymmetry": 0.3, "Vzz_axis": "towards a neighbouring W", "isotope": "35Cl", "quadrupole_coupling_size_MHz": 21.5, "highest_NQR_line_MHz": 10.9}, "Cl7": {"Vzz_1e21_V_per_m2": 9.51, "asymmetry": 0.22, "Vzz_axis": "towards a neighbouring W", "isotope": "35Cl", "quadrupole_coupling_size_MHz": 18.8, "highest_NQR_line_MHz": 9.46}, "Cl8": {"Vzz_1e21_V_per_m2": 9.73, "asymmetry": 0.12, "Vzz_axis": "towards a neighbouring W", "isotope": "35Cl", "quadrupole_coupling_size_MHz": 19.2, "highest_NQR_line_MHz": 9.63}, "Cl9": {"Vzz_1e21_V_per_m2": 11.4, "asymmetry": 0.11, "Vzz_axis": "towards a neighbouring W", "isotope": "35Cl", "quadrupole_coupling_size_MHz": 22.4, "highest_NQR_line_MHz": 11.2}}}, "structure": {"cell": {"a": 8.426, "b": 16.747, "c": 11.853, "beta": 134.98}, "sites": [["W", "4e", 0.1962, 0.0914, 0.1497], ["W", "4e", 0.1921, 0.188, 0.6507], ["N", "4e", 0.1916, 0.1947, 0.1466], ["Cl", "4e", -0.0062, 0.5734, 0.2795], ["Cl", "4e", -0.0008, 0.6964, 0.7783], ["Cl", "4e", 0.1421, 0.6902, 0.1129], ["Cl", "4e", 0.1592, 0.5752, 0.6221], ["Cl", "4e", 0.202, 0.0518, 0.6651], ["Cl", "4e", 0.3594, 0.0737, 0.0584], ["Cl", "4e", 0.3787, 0.1899, 0.5754], ["Cl", "4e", 0.4734, 0.6988, 0.5872], ["Cl", "4e", 0.4705, 0.5695, 0.095]], "relaxed_in": "r²SCAN+rVV10", "starting_structure": "a calculated one from the Materials Project"}, "ground_state": {"method": "r²SCAN+rVV10", "program": "dft", "energy_above_hull_meV_per_atom": 1, "magnetic_order": "none"}, "notes_on_the_results": {"notes": ["By Löwdin's projections, Cl1's p orbital along the axis of Vzz holds 1.64 electrons, and the two across it 1.83 each on average; Cl4's p orbital along the axis of Vzz holds 1.67 electrons, and the two across it 1.85 each on average; Cl9's p orbital along the axis of Vzz holds 1.63 electrons, and the two across it 1.82 each on average. These counts move charge from anions to cations, so they compare only between sites with like neighbours, and to about 0.03 electron. In our tests an imbalance of under 0.2 electron followed the gradient poorly.", "Where the asymmetry is near 1, Vzz's sign and axis say little.", "The remaining notes are on the crystal's structure and ground state.", "In our tests on crystals of molecules, so narrow a gap in r²SCAN+rVV10 was typically 25 to 40% narrower than HSE06's."]}, "run_times": {"this_property": ["r²SCAN+rVV10 single point with electric field gradients (48 atoms, 48 k-points): 69 s on 16 vCPUs (Intel Xeon).", "r²SCAN+rVV10 single point (48 atoms, 48 k-points): 2.3 min on 16 vCPUs (Intel Xeon).", "Together these used 56 vCPU-minutes."]}}